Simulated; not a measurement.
{"formula": "Ba3MnUS6", "space_group": "R-3c", "property": "band gap", "method": {"name": "HSE06, without phonons or spin–orbit coupling", "program": "dft", "known_error": "We have no test on such magnets, and in our tests on four magnetic dioxides of actinides HSE06 missed the measured gap by 0.3 eV on average."}, "notes": ["Whether the gap is direct is judged in the zone of the magnetic cell, which is twice as large as the crystal's primitive cell and folds its bands.", "Spin–orbit coupling, which is left out, splits a partly filled f shell, and may change this gap markedly.", "The remaining notes are on the crystal's structure and ground state.", "A partly filled 5f shell has several states in r²SCAN, and a calculation can end in one that is up to 0.1 eV per atom above the lowest, with another gap and another ranking of the magnetic orders.", "The ground state's moments on uranium are the spins alone, without the orbital moments that spin–orbit coupling brings. The real moments on uranium, and their order, may be quite different, or they may vanish.", "r²SCAN puts the filled 5f levels of uranium too high and the empty ones too low, so the real gap may be much wider than r²SCAN's.", "r²SCAN+rVV10 can choose the wrong magnetic order, or give one to a crystal that really has none."], "caution": "The crystal's structure or ground state is in some doubt; see the notes after the results.", "structure": {"cell": {"a": 12.041, "c": 13.624}, "sites": [["Ba", "18e", 0.3802, 0, 0.25], ["Mn", "6b", 0, 0, 0], ["U", "6a", 0, 0, 0.25], ["S", "36f", 0.0258, 0.1805, 0.3825]], "relaxed_in": "r²SCAN+rVV10", "starting_structure": "a calculated one from the Materials Project"}, "values": {"band_gap_eV": 2.21, "gap_type": "indirect, but nearly direct", "least_direct_gap_eV": 2.23, "band_gap_with_spin_orbit_eV": null}, "ground_state": {"method": "r²SCAN+rVV10", "program": "dft", "energy_above_hull_meV_per_atom": 0, "band_gap_eV": 0.71, "band_gap_with_spin_orbit_eV": 0.51, "magnetic_order": "antiferromagnetic", "kind_of_order_is_decided_in_this_method": false}, "notes_on_the_results": {"notes": ["HSE06 with spin–orbit coupling isn't set up here for magnets. The change that the coupling makes in r²SCAN+rVV10 would leave a gap of 2.01 eV, but what it does to this partly filled shell there needn't hold in HSE06.", "The remaining notes are on the crystal's structure and ground state.", "The magnetic order is undecided, since the states that were compared may fill their orbitals differently.", "The ground state's band edges weren't searched for again with spin–orbit coupling, so its gap with that may be too wide."]}, "run_times": {"this_property": ["HSE06 single point with band energies, 2 runs (44 atoms, 4 k-points, bands at 7 k-points, spin-polarised): 22 to 23 min each on 32 vCPUs (AMD EPYC).", "PBEsol+U single point, 2 runs (44 atoms, 4 k-points, spin-polarised): 57 s to 1.7 min each on 4 vCPUs (AMD EPYC).", "PBEsol+U search for the lowest filling of the orbitals (44 atoms, 4 k-points, spin-polarised, light settings): 2.3 min on 16 vCPUs (AMD EPYC).", "Together these used 25 vCPU-hours."]}}